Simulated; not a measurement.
{"formula": "BaCo(SeO4)2", "space_group": "R-3", "property": "electronic permittivity and Born charges", "method": {"name": "HSE06 perturbation theory, with the ions held, on the structure from r²SCAN+U (U = 2.3 eV on Co), in its magnetic order", "program": "dft", "known_error": "In our tests of HSE06 on 15 magnetic insulators, beside four in which it gave no value or didn't finish, the electronic permittivity was typically 6% from the measured one, and no crystal's mean error was much over 10%, except in two compounds of Eu, whose values were 20 and 51% too high."}, "notes": ["The indices and the reflectance, at normal incidence, hold well below the gap and above the vibrations, and the polarisability is by Clausius and Mossotti's relation. A single permittivity is a mean over directions, and the single index and the reflectance follow from the mean electronic permittivity. The principal indices are listed lowest first, and the birefringence is their spread.", "Tensors have x along a and y in the plane of a and b, and a Born tensor is that of the atom at its site's listed position, with a row for each direction of the field. An element's sites are numbered in the structure's order.", "The structure's stability wasn't tested in HSE06.", "The remaining notes are on the crystal's structure and ground state.", "In our tests on oxides, the gap in r²SCAN with a U missed measured ones by 0.5 eV on average, and was about as often too wide as too narrow.", "r²SCAN+U can choose the wrong magnetic order, or give one to a crystal that really has none."], "caution": "The crystal's structure or ground state is in some doubt; see the notes after the results.", "structure": {"cell": {"a": 5.044, "c": 22.471}, "sites": [["Ba", "3a", 0, 0, 0], ["Co", "3b", 0, 0, 0.5], ["Se", "6c", 0, 0, 0.2415], ["O", "6c", 0, 0, 0.315], ["O", "18f", 0.0143, 0.3562, 0.8881]], "relaxed_in": "r²SCAN+U (U = 2.3 eV on Co)", "starting_structure": "a calculated one from the Alexandria database"}, "values": {"electronic_permittivity": 3.09, "refractive_index": 1.76, "principal_refractive_indices": [1.725, 1.776, 1.776], "birefringence": 0.05, "reflectance_below_the_gap": 0.076, "electronic_polarisability_Å3_per_formula_unit": 16.2, "electronic_permittivity_tensor": [[3.15, 0, 0], [0, 3.15, 0], [0, 0, 2.98]], "born_charges_e": [{"site": "Ba", "mean": 2.71, "tensor": [[2.79, 0.07, 0], [-0.07, 2.79, 0], [0, 0, 2.56]]}, {"site": "Co", "mean": 2.49, "tensor": [[2.48, -0.48, 0], [0.48, 2.48, 0], [0, 0, 2.49]]}, {"site": "Se", "mean": 3.41, "tensor": [[3.45, 0.27, 0], [-0.27, 3.45, 0], [0, 0, 3.33]]}, {"site": "O1", "mean": -1.53, "tensor": [[-1.35, -0.04, 0], [0.04, -1.35, 0], [0, 0, -1.89]]}, {"site": "O2", "mean": -1.49, "tensor": [[-1.57, -0.42, -0.41], [-0.4, -1.59, -0.16], [-0.4, -0.16, -1.32]]}]}, "ground_state": {"method": "r²SCAN+U", "program": "dft", "energy_above_hull_meV_per_atom": 23, "magnetic_order": "ferromagnetic", "kind_of_order_is_decided_in_this_method": false}, "notes_on_the_results": {"notes": ["The remaining notes are on the crystal's structure and ground state.", "The magnetic order is undecided, since the lowest states are too close to rank with confidence."]}, "run_times": {"this_property": ["HSE06 single point (12 atoms, 25 k-points, spin-polarised): 83 s on 16 vCPUs (Intel Xeon).", "HSE06 DFPT permittivity and Born charges with their ground state (12 atoms, 25 k-points, further k-points of its own for the field's response, spin-polarised): 2.2 min on 16 vCPUs (Intel Xeon).", "Together these used 57 vCPU-minutes."]}}